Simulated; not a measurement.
{"formula": "HgSbAs", "space_group": "R3m", "property": "Seebeck coefficient against doping and temperature", "of": {"carriers": "holes"}, "method": {"name": "Boltzmann equation at a constant relaxation time, on HSE06's bands with spin–orbit coupling, as our own script fitted them to its levels and r²SCAN's", "program": "The DFT code and BoltzTraP2 26.3.1", "known_error": "In our tests on five undoped semimetals at 300 K, it had the wrong sign in two, and missed the measured coefficients by 8 to 79 μV/K, while it gave another, Fe₂VAl, a false gap of about 1 eV. In later tests with the DFT code on ScAs and WSi₂, whose bands overlap by over 1 eV, it had the right signs, and missed their small coefficients by up to 7 μV/K. Our only test on a doped crystal whose bands overlap by over 0.1 eV in r²SCAN was Cu₃SbSe₄, which is really a semiconductor, and there it missed measured coefficients by up to 370 μV/K."}, "notes": ["Each mass is that of one parabolic band with as many holes and the same conductivity or Seebeck coefficient. Those are of the holes alone, and count the undoped crystal's own among them.", "The values without an axis are for grains of all orientations side by side.", "While one sign of carrier conducts, the coefficient depends on how the relaxation time changes with energy, and not on its length. The second set of values has scattering in proportion to the density of states, which in doped crystals missed measurements by more, nearly always falling short, and sometimes had the wrong sign. Among undoped semimetals it had the measured sign in CoSi, NbP, NbAs, TaAs and ScAs, but on r²SCAN's bands not in Fe₂VAl.", "Doping only moves the Fermi level in the static crystal's bands, which is crude at 10²¹ per cm³. Phonon drag and polarons are left out, and whether the crystal can be so doped or so heated isn't calculated."], "caution": "Some of these results are doubtful; see the notes after them.", "values": {"net_doping_per_cm3": [1e+18, 1e+19, 1e+20, 1e+21], "seebeck_coefficient_microvolt_per_K": {"300 K": [-18, -18, -17, -1], "600 K": [-33, -33, -31, -3], "900 K": [-45, -45, -43, -7]}, "seebeck_coefficient_with_scattering_by_density_of_states_microvolt_per_K": {"300 K": [6, 6, 7, 1], "600 K": [16, 16, 17, 8], "900 K": [21, 21, 22, 15]}, "seebeck_coefficient_by_axis_microvolt_per_K": {"a": {"300 K": [-20, -20, -19, -3], "600 K": [-38, -37, -36, -6], "900 K": [-52, -52, -50, -12]}, "c": {"300 K": [-15, -15, -14, 1], "600 K": [-27, -27, -25, 1], "900 K": [-36, -36, -34, -1]}}, "conductivity_over_relaxation_time_1e18_per_ohm_m_s": {"300 K": [140, 140, 130, 100], "600 K": [140, 140, 140, 110], "900 K": [140, 140, 140, 110]}, "conductivity_over_relaxation_time_by_axis_1e18_per_ohm_m_s": {"a": {"300 K": [120, 120, 120, 84], "600 K": [120, 120, 120, 85], "900 K": [130, 130, 120, 89]}, "c": {"300 K": [180, 180, 170, 140], "600 K": [180, 180, 170, 150], "900 K": [180, 180, 180, 150]}}, "undoped_seebeck_coefficient_microvolt_per_K": {"300 K": -18, "600 K": -33, "900 K": -45}, "undoped_seebeck_coefficient_with_scattering_by_density_of_states_microvolt_per_K": {"300 K": 6, "600 K": 16, "900 K": 21}, "undoped_seebeck_coefficient_by_axis_microvolt_per_K": {"a": {"300 K": -20, "600 K": -38, "900 K": -52}, "c": {"300 K": -15, "600 K": -27, "900 K": -36}}, "undoped_conductivity_over_relaxation_time_1e18_per_ohm_m_s": {"300 K": 140, "600 K": 140, "900 K": 140}, "undoped_conductivity_over_relaxation_time_by_axis_1e18_per_ohm_m_s": {"a": {"300 K": 120, "600 K": 120, "900 K": 130}, "c": {"300 K": 180, "600 K": 180, "900 K": 180}}, "undoped_carriers_of_each_sign_per_cm3": {"300 K": 6.4e+20, "600 K": 6.6e+20, "900 K": 7e+20}, "fermi_level_below_the_valence_band_top_eV": {"300 K": [0.81, 0.82, 0.83, 1.08], "600 K": [0.83, 0.83, 0.84, 1.08], "900 K": [0.84, 0.84, 0.86, 1.09]}, "conductivity_mass_in_electron_masses": {"300 K": [0.3, 0.3, 0.31, 0.36], "600 K": [0.31, 0.31, 0.31, 0.36], "900 K": [0.31, 0.31, 0.32, 0.37]}, "seebeck_mass_in_electron_masses": {"300 K": [0.28, 0.28, 0.28, 0.33], "600 K": [0.29, 0.29, 0.29, 0.34], "900 K": [0.29, 0.29, 0.3, 0.34]}, "overlap_of_these_bands_eV": 1.27}, "structure": {"cell": {"a": 3.864, "c": 19.985}, "sites": [["Hg", "3a", 0, 0, 0], ["Sb", "3a", 0, 0, 0.4699], ["As", "3a", 0, 0, 0.2113]], "relaxed_in": "r²SCAN+rVV10", "starting_structure": "a calculated one from the Alexandria database"}, "ground_state": {"method": "r²SCAN+rVV10", "program": "dft", "energy_above_hull_meV_per_atom": 75, "magnetic_order": "none"}, "notes_on_the_results": {"notes": ["The bands are r²SCAN's, corrected by a fit to HSE06's own levels at 74 k-points. Near the edges the fit misses a point that is left out of it by about 16 meV, on average.", "The bands have an overlap of 1.27 eV, against an overlap of 1.15 eV in r²SCAN with spin–orbit coupling. A narrow gap or an overlap can change much with the method, and these results with it.", "Within 0.3 eV of their top, the valence bands have maxima at a point near k = (0.06, 0, 0.04) (one valley, in one spin–orbit branch). Here k is in the reciprocal axes of the conventional cell. Near the valence band's top the fit misses one of HSE06's own levels by 27 meV, so a valley there may be only the fit's, and the holes' masses and coefficients may be well off. Valleys with a barrier of under 15 meV between them count as one. Where the coupling parts the spins, a valley that is named for a point may lie beside it.", "BoltzTraP2 interpolated the bands from 801 k-points that symmetry leaves distinct, and misses further points in and around the overlap by about 2 meV.", "If the real crystal has a gap, even HSE06 may leave it too narrow or closed, since the structure was relaxed without one, which can move the bonds that set it.", "The undoped crystal's own electrons and holes change the coefficient by 10 μV/K or more up to 10²¹ per cm³ at 300 K, up to 10²¹ at 600 K and up to 10²¹ at 900 K, and the second set's often at heavier doping and lower temperature too. Those values, of which some even have their sign reversed, hang on the overlap, and on giving electrons and holes the same relaxation time.", "The undoped values hang on the overlap, and the coefficient above all on the assumption that electrons and holes have the same relaxation time. At 300, 600 and 900 K the two sets disagree even in its sign, so the bands alone don't settle it.", "No doping that was calculated gives the coefficient the carriers' own sign, so they have no power factor.", "The remaining notes are on the crystal's structure and ground state.", "The crystal's strongest bonds, judged by their lengths, formed layers before its relaxation, and now form a three-dimensional network."]}, "run_times": {"this_property": ["r²SCAN single point, 2 runs (3 atoms): 5 s (108 k-points) and 28 s (2,916 k-points) on 4 vCPUs (AMD EPYC).", "r²SCAN single point with band energies (3 atoms, 500 k-points, bands at 300 k-points): 18 s on 4 vCPUs (AMD EPYC).", "r²SCAN+SOC single point with band energies, 7 runs (3 atoms, 784 k-points): from 10 s (bands at 58 k-points) to 20 s (bands at 146 k-points) on 16 vCPUs (AMD EPYC), summing to 1.9 min.", "r²SCAN+SOC single point with band energies, 3 runs (3 atoms, 784 k-points): from 27 s (bands at 8 k-points) to 32 s (bands at 28 k-points) on 4 vCPUs (AMD EPYC), summing to 89 s.", "Gaussian-process model of a hybrid's correction to the bands, 4 runs: 1 to 2 s each on 4 vCPUs (AMD EPYC), summing to 7 s.", "HSE06+SOC single point with band energies, 3 runs (3 atoms, 108 k-points, light settings): from 3.6 min (bands at 18 k-points) to 4.4 min (bands at 22 k-points) on 16 vCPUs (AMD EPYC), summing to 12 min.", "BoltzTraP2, band interpolation and Boltzmann transport (3 atoms, 12 bands, 801 irreducible k-points): 55 s on 4 vCPUs (AMD EPYC).", "BoltzTraP2, band interpolation and search for valleys (3 atoms, 12 bands, 801 irreducible k-points): 44 s on 4 vCPUs (AMD EPYC).", "Together these used 4.0 vCPU-hours."]}}